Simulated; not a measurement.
{"formula": "VN", "space_group": "I4_1md", "property": "band gap", "method": {"name": "HSE06, without phonons or spin–orbit coupling, but for the values that name the coupling", "program": "dft"}, "notes": ["HSE06's band edges were sought on its k-mesh, at points where the ground state's bands lie at or near their edges, and where its own levels pointed to a narrower gap. So a place that symmetry doesn't fix is usually taken from those bands, and is only rough.", "The change that spin–orbit coupling makes to the gap is from HSE06 made self-consistent with it.", "Coordinates of k are in the reciprocal axes of the conventional cell."], "values": {"band_gap_eV": 0.39, "gap_type": "indirect", "valence_top_at": "near k = (0.3, 0, 1)", "conduction_bottom_at": "near k = (0.23, 0.23, 0)", "least_direct_gap_eV": 0.61, "least_direct_gap_at": "near k = (0.31, 0, 1)", "band_gap_with_spin_orbit_eV": 0.34, "least_direct_gap_with_spin_orbit_eV": 0.55}, "measured": ["Measured on VN (NaCl type, Fm-3m): band gap 0 eV (a metal, no gap)."], "structure": {"cell": {"a": 2.672, "c": 9.495}, "sites": [["V", "4a", 0, 0, 0], ["N", "4a", 0, 0, 0.4177]], "relaxed_in": "r²SCAN", "starting_structure": "a guess, made by putting other elements into a known structure and scaling its cell"}, "ground_state": {"method": "r²SCAN", "program": "dft", "energy_above_hull_meV_per_atom": 26, "band_gap_eV": 0.1, "magnetic_order": "none"}, "notes_on_the_results": {"notes": ["The remaining notes are on the crystal's structure and ground state.", "The crystal lies 26 meV per atom above another structure of this formula, one from the Materials Project in space group P-6m2."], "on_the_method": {"known_error": "In our tests on 27 semiconductors to which it gave under 1 eV, HSE06 missed the measured gap by 0.2 eV on average."}}, "run_times": {"this_property": ["HSE06 single point with band energies, 3 runs (4 atoms, 512 k-points): from 12 s (bands at 9 k-points) to 13 s (bands at 5 k-points) on 16 vCPUs (AMD EPYC), summing to 37 s.", "HSE06 single point (4 atoms, 512 k-points): 9.2 min on 16 vCPUs (AMD EPYC).", "r²SCAN+SOC single point with band energies (4 atoms, 400 k-points, with a search for the band edges over many further k-points): 11 s on 4 vCPUs (AMD EPYC).", "HSE06+SOC single point with band energies, 3 runs (4 atoms, 512 k-points): from 92 s (bands at 3 k-points) to 1.8 min (bands at 10 k-points) on 16 vCPUs (AMD EPYC), summing to 5.2 min.", "Together these used 4.0 vCPU-hours."]}}